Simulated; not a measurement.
{"formula": "ScPd9Te2", "space_group": "P4/mmm", "property": "electric field gradients and quadrupole couplings", "method": {"name": "r²SCAN", "program": "our DFT code", "known_error": "In our tests on 74 crystals, 83 quadrupole couplings of various elements lay typically 10% from the measured ones, and within 25% four times in five, though small ones can be far off."}, "notes": ["The gradients are for atoms at rest. Vzz is the tensor's principal value of largest size. A coupling is the size of eQVzz/h, for the isotope's tabulated quadrupole moment Q (Stone, IAEA, INDC(NDS)-0833, 2021). A site's number counts its element's sites in the structure's order.", "Spin–orbit coupling is left out, which can move the gradients at and beside Te. In our tests it moved some heavy elements' by next to nothing, and Bi's in Bi₂Se₃ by over half."], "caution": "Some of these results are doubtful; see the notes after them.", "values": {"sites": {"Sc": {"Vzz_1e21_V_per_m2": 0.54, "asymmetry": 0.0, "Vzz_axis": "along c", "isotope": "45Sc", "quadrupole_coupling_size_MHz": 2.88, "highest_NQR_line_MHz": 0.617}, "Pd1": {"Vzz_1e21_V_per_m2": -7.63, "asymmetry": 0.0, "isotope": "105Pd", "quadrupole_coupling_size_MHz": 122, "highest_NQR_line_MHz": 36.5}, "Pd2": {"Vzz_1e21_V_per_m2": -9.71, "asymmetry": 0.06, "isotope": "105Pd", "quadrupole_coupling_size_MHz": 155, "highest_NQR_line_MHz": 46.4}, "Pd3": {"Vzz_1e21_V_per_m2": -8.09, "asymmetry": 0.0, "isotope": "105Pd", "quadrupole_coupling_size_MHz": 129, "highest_NQR_line_MHz": 38.7}, "Pd4": {"Vzz_1e21_V_per_m2": -8.04, "asymmetry": 0.11, "isotope": "105Pd", "quadrupole_coupling_size_MHz": 128, "highest_NQR_line_MHz": 38.4}, "Te": {"Vzz_1e21_V_per_m2": 5.05, "asymmetry": 0.0}}}, "structure": {"cell": {"a": 4.018, "c": 12.193}, "sites": [["Sc", "1a", 0, 0, 0], ["Pd", "1c", 0.5, 0.5, 0], ["Pd", "2e", 0, 0.5, 0.5], ["Pd", "2h", 0.5, 0.5, 0.3307], ["Pd", "4i", 0, 0.5, 0.1602], ["Te", "2g", 0, 0, 0.3318]], "relaxed_in": "r²SCAN", "starting_structure": "a calculated one from the Alexandria database"}, "ground_state": {"method": "r²SCAN", "program": "our DFT code", "energy_above_hull_meV_per_atom": 82, "magnetic_order": "none"}, "notes_on_the_results": {"notes": ["The gradient at Pd1, Pd2, Pd3 and Pd4 is what is left of large parts that cancel. In our repeats of gradients over 0.3 × 10²¹ V/m² that passed our other checks, our DFT code's and VASP's sizes differed by over a quarter at 3 of 36 sites of Pd and 12 of 55 of Pt.", "At Pd1, Pd2, Pd3, Pd4 and Te, a coarser mesh of k-points may change the gradient by up to a quarter, or by 0.04 × 10²¹ V/m² where it is small."]}, "run_times": {"this_property": ["Our DFT code, r²SCAN single point with electric field gradients (12 atoms, 968 k-points): 20 s on 16 vCPUs (Intel Xeon).", "Our DFT code, r²SCAN single point with electric field gradients (12 atoms, 432 k-points): 33 s on 4 vCPUs (Intel Xeon).", "Together these used 7.5 vCPU-minutes."]}}